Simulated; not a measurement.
{"formula": "Ti3Ir2Sn3", "space_group": "P-62m", "property": "Mössbauer parameters", "of": {"nucleus": "193Ir"}, "method": {"name": "r²SCAN", "program": "dft", "known_error": "These runs use the DFT code's usual PAW data, as the ground state did."}, "notes": ["The hyperfine field rests on the calculated magnetic order, leaves out its orbital and dipolar parts, which can be as large, and isn't given as a value. It has hardly been tested at this nucleus, and may be several times off.", "Spin–orbit coupling is left out, which can move the gradients at and beside Ir and Sn. In our tests it moved some heavy elements' by next to nothing, and Bi's in Bi₂Se₃ by over half.", "The gradients are those of the magnetic state, whose order, uneven filling of the orbitals or slight distortion can give a site a gradient or an asymmetry that the structure's symmetry forbids."], "caution": "The crystal's structure or ground state is in some doubt; see the notes after the results.", "structure": {"cell": {"a": 7.441, "c": 2.976}, "sites": [["Ti", "3f", 0.3869, 0, 0], ["Ir", "2d", "1/3", "2/3", 0.5], ["Sn", "3g", 0.7434, 0, 0.5]], "relaxed_in": "r²SCAN", "starting_structure": "a calculated one from the Alexandria database"}, "values": {"sites": {"Ir": {"isomer_shift_mm_per_s": 0.71, "quadrupole_splitting_mm_per_s": 0.03, "Vzz_1e21_V_per_m2": 0.186, "asymmetry": 0.52, "Vzz_axis": "along c (towards a neighbouring Ir)", "contact_hyperfine_field_T": null}}}, "ground_state": {"method": "r²SCAN", "program": "dft", "energy_above_hull_meV_per_atom": 79, "magnetic_order": "ferrimagnetic", "kind_of_order_is_decided_in_this_method": false}, "notes_on_the_results": {"notes": ["The parameters are for atoms at rest. Velocities are for the γ ray of 73 keV. The splitting has the sign of eQVzz, for the ground level's tabulated quadrupole moment Q of +751 mb (Stone, IAEA, INDC(NDS)-0833, 2021).", "At Ir the calculation gives a contact hyperfine field of −5.6 T, counted as positive along the crystal's net spin moment.", "By Löwdin's projections in the DFT code, Ir's d orbitals hold 8.06 electrons, and dxy + dx²−y² − (dxz + dyz)/2 − dz² is +0.09, with z along the axis of Vzz. These counts move charge from anions to cations, so they compare only between sites with like neighbours, and to about 0.03 electron. A positive imbalance makes Vzz more positive, but uneven p orbitals, which aren't counted, often outweigh it.", "The isomer shift is against Ir metal, from the density at the nucleus by a straight line that is fitted to the measured shifts of 7 sites. So few sites make the known error itself unsure, and five of them are complex ions, which we calculated in salts of our own choice.", "The remaining notes are on the crystal's structure and ground state.", "The magnetic order is undecided, since most of the net moment is that of Ti spins, alone or in chains or layers, on which the other spins' couplings largely cancel, and no order was obtained that differs only in that these alternate. DFT often gives a metal weak moments that the real one lacks, so this one's may not be real."]}, "run_times": {"this_property": ["r²SCAN single point with electric field gradients (8 atoms, 3,267 k-points, spin-polarised): 5.0 min on 16 vCPUs (Intel Xeon).", "r²SCAN single point with electric field gradients on a coarser k-mesh as a check (8 atoms, 1,701 k-points, spin-polarised): 7.7 min on 4 vCPUs (Intel Xeon).", "r²SCAN single point (8 atoms, 833 k-points, spin-polarised): 58 s on 16 vCPUs (AMD EPYC).", "Together these used 2.1 vCPU-hours."]}}